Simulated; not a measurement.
{"step": "CO2* → CO* + O*", "face": "D0₂₃-ZrAl₃(110)", "about": "Part of a network of reactions for the thermal atomic layer deposition of ZrAl3 on itself. The slab was cut from the crystal at rev-vdW-DF2's lattice (a = 4.007, c = 17.296 Å), and is 8.6 Å thick, with its lowest 57% of atoms held and Al outermost. In rev-vdW-DF2 it had the lowest surface energy of 26 endings of 5 low-index faces that aren't polar, each in its smallest cell, at chemical potentials midway between those of the film's equilibria with its two neighbouring solids. In rev-vdW-DF2's tests of this slab with Cl, CO and an adatom, a finer k-mesh than the energies' moved an energy of adsorption by up to 0.03 eV (1.9%), a wider cell (where the site was the same) by 0.01 eV (0.7%), and more held layers by 0.05 eV (3.6%), where the percentages are of those energies' mean size. The film is taken to be this form of the crystal, though it may grow in another, or be amorphous.", "method": "Plane-wave PAW DFT in our DFT code. rev-vdW-DF2 made the structures and vibrations, from starts that learned potentials proposed, and r²SCAN+rVV10, optB88-vdW and RPBE are single points on those structures. optB88-vdW is close kin to rev-vdW-DF2, so their agreement shows little, and RPBE has no dispersion, so it binds large fragments too weakly. A star marks what is adsorbed. Each fragment is alone in its cell on a clean face, where a film that grows is crowded and rough. Energies are electronic, with no zero-point energy unless they say so. The slab is Al66Zr18, with its lowest 48 atoms held, in a cell of 1.47 nm² by 25 Å, with a dipole correction. Its k-mesh is 2×2 shifted for structures and 3×3 shifted for energies, which are extrapolated from a Gaussian smearing of 0.2 eV. Each energy had a search for lower electronic states. rev-vdW-DF2's also tested for a magnet, and the other methods have spin only where it found one. Wavenumbers are with the slab held still, so by the reduced mass the stretch of a bond to one of its atoms is too low, by up to about half where that atom is much the lighter. Reactants and products are each at their lowest found, and apart, from runs that aren't among those timed here. Free molecules and solids were relaxed in rev-vdW-DF2 too, in cells and meshes of their own, and each method has one cutoff for them and the slab. Atoms count as bonded within 1.22 times the sum of their covalent radii plus 0.1 Å, and hollows of different stacking aren't told apart.", "search": "The learned potential PET-MAD began 18 scans and 40 guesses with the bonds half made, and refined the lowest, which it also tried at 24 other places. Another learned potential climbed from 32 copies of the lowest tops. DFT tried 3 of the lowest paths, and a lower one may exist. Moves between sites and conformers are taken to be faster than the step. One calculator jumped between all these structures, which is the likely cause of any warning on its trajectory's energy.", "known_errors": ["Against 15 barriers of small molecules on Ru, Rh, Ir and NiAl, derived from measurements (three are those of functionals that match molecular beams, one of them RPBE), the mean absolute error was 0.41 eV (46% of the mean size) in rev-vdW-DF2, 0.50 (55%) in r²SCAN+rVV10, 0.35 (39%) in optB88-vdW and 0.16 (18%) in RPBE. On average rev-vdW-DF2 put the 7 from the gas 0.56 eV (77%) too low, the 5 splittings on the surface 0.29 eV (31%) too low and the 3 recombinations 0.28 eV (22%) too high. In rev-vdW-DF2, 29 differences between them of over 0.2 eV (0.87 on average) were 58% off, and 86% had the right sign. So rev-vdW-DF2 missed our pass mark (0.2 eV and 25%, with differences under 50% off and 85% right in sign). RPBE met it. Trends between faces are barely tested. No measured case had a halogen, a precursor or a large ligand, or was on Mo or a silicide.", "A random 162 steps were searched again on PET-MAD alone, about three times as hard and from another seed. In rev-vdW-DF2 its top was over 0.1 eV lower (about 14% of a typical barrier) in 24, and that much higher in 11. Only 10 of the lower ones were converged saddles that lead to the products, and those were at most 0.5 eV lower.", "As a test of the program alone, VASP made r²SCAN+rVV10 single points on the same structures for 1099 steps of smaller fragments without spin. Its barriers differed from our DFT code's by a mean 0.004 eV (0.6% of their mean size), and by at most 0.03."], "outcome": "The top is a saddle that was converged on DFT's forces, with a negative curvature along its mode. DFT relaxations from its two sides gave the structures before and after it. Those could stop at 0.05 eV/Å, so either may be a shelf and no true minimum.", "top_above_the_reactants_eV": {"rev-vdW-DF2": 0.18, "r²SCAN+rVV10": 0.2, "optB88-vdW": 0.14, "RPBE": 0.36, "range": "0.22 eV, 100% of their mean size (0.06 eV without RPBE)"}, "top_above_the_free_molecule_eV": {"rev-vdW-DF2": -0.84, "r²SCAN+rVV10": -0.85, "optB88-vdW": -0.93, "RPBE": 0.12, "range": "1.05 eV, 153% of their mean size (0.09 eV without RPBE)", "signs": "differ, but only by RPBE's"}, "reaction_energy_eV": {"rev-vdW-DF2": -1.17, "r²SCAN+rVV10": -1.18, "optB88-vdW": -1.25, "RPBE": -1.13, "range": "0.12 eV, 10% of their mean size (0.08 eV without RPBE)", "signs": "agree"}, "rates": {"about": "By transition-state theory, at kT/h over the highest in free energy of the top and the two sides, with no tunnelling, diffusion or count of equivalent paths. Where two fragments meet, a constant is per site, and is to be multiplied by both coverages. The adsorbate's atoms vibrate harmonically on a rigid slab, with imaginary modes and those under 50 cm⁻¹ raised to that, which understates the entropy of what is loosely bound.", "°C": [200, 300, 400], "forward": {"rev-vdW-DF2_zero_point_change_to_the_top_eV": -0.06, "rev-vdW-DF2_prefactor_over_the_top_at_300_°C_per_s": "4.6e+12", "log10_rate_constant_per_s": {"rev-vdW-DF2": [11.4, 11.7, 11.9], "r²SCAN+rVV10": [11.2, 11.5, 11.7], "optB88-vdW": [11.8, 12.0, 12.2], "RPBE": [9.5, 10.1, 10.5], "range": [2.3, 1.9, 1.7], "range_without_RPBE": [0.6, 0.5, 0.5]}}, "backward": {"rev-vdW-DF2_zero_point_change_to_the_top_eV": -0.03, "rev-vdW-DF2_prefactor_over_the_top_at_300_°C_per_s": "9.2e+11", "log10_rate_constant_per_s": {"rev-vdW-DF2": [-2.0, 0.4, 2.1], "r²SCAN+rVV10": [-2.3, 0.2, 2.0], "optB88-vdW": [-2.5, 0.1, 1.8], "RPBE": [-3.6, -0.8, 1.1], "range": [1.6, 1.2, 1.0], "range_without_RPBE": [0.5, 0.3, 0.3]}}, "from_the_gas": {"about": "Of an ideal gas that is trapped at every collision, and then either leaves or takes this step, on 15 sites a nm².", "collisions_per_site_and_s_at_10_Pa": [12000.0, 11000.0, 10000.0], "log10_chance_per_collision": {"rev-vdW-DF2": [0.0, 0.0, 0.0], "r²SCAN+rVV10": [0.0, 0.0, 0.0], "optB88-vdW": [0.0, 0.0, 0.0], "RPBE": [-4.5, -4.3, -4.1], "range": [4.5, 4.3, 4.1], "range_without_RPBE": [0.0, 0.0, 0.0]}}}, "in_rev-vdW-DF2": {"apart": {"CO2*": "O to 1 Al (×2); C to 2 Al and 1 Zr", "CO*": "C to 1 Zr", "O*": "O to 2 Al and 1 Zr"}, "along_the_path": {"before": {"eV_against_the_top_on_the_structures_mesh": -0.02, "parting_O1–C2_Å": 1.54, "bonded": "O to 2 Al; C to 3 Al and 1 Zr; O to 1 Al"}, "top": {"eV_against_the_top_on_the_structures_mesh": 0.0, "parting_O1–C2_Å": 1.71, "bonded": "O to 2 Al; C to 3 Al and 1 Zr; O to 1 Al"}, "after": {"eV_against_the_top_on_the_structures_mesh": -1.19, "parting_O1–C2_Å": 3.07, "bonded": "O to 2 Al; C to 2 Al and 1 Zr; O to 1 Al"}}, "at_the_top": {"bonds_to_the_slab_Å": {"O1–Al(s)": [1.81, 1.88], "C2–Al(s)": [2.21, 2.24, 2.46], "C2–Zr(s)": [2.35], "O3–Al(s)": [1.95]}, "own_bonds_Å": {"O1–C2": 1.71, "C2–O3": 1.29}, "bader_charge_e": -2.78, "bader_charges_e": {"O1": -1.4, "C2": -0.09, "O3": -1.29}, "work_function_eV": {"clean": 4.21, "with_it": 4.29}, "d_band_centre_of_the_bonded_atoms_when_clean_eV": 1.24, "largest_move_of_a_slab_atom_Å": 0.49, "wavenumbers_cm-1": "236i 176 220 274 351 422 530 584 1201", "structure_Å": "O1 0.00 0.00 0.83; C2 -0.28 1.60 0.29; O3 -0.98 2.24 1.17; Al(s) -0.79 -1.48 -0.01; Al(s) 1.60 0.46 0.13; Zr(s) 0.80 2.77 -1.43; Al(s) -1.44 0.94 -1.51; Al(s) -1.80 3.50 -0.06"}}, "notes": ["No barrier was sought between the gas and its adsorbed state."], "run_times": ["a search for a fragment's poses with the learned potential PET-MAD (87 atoms): 511 s on 16 vCPUs (AMD EPYC).", "a search for a step's saddles with the learned potential PET-MAD (87 atoms): 894 s on 16 vCPUs (Intel Xeon).", "rev-vdW-DF2 search for a saddle and its ends in our DFT code, with the learned potential PET-MAD choosing the steps, 2 runs (87 atoms): 314 to 634 s each on 16 vCPUs (AMD EPYC).", "rev-vdW-DF2 relaxation of a slab in our DFT code (84 atoms): 34 s on 16 vCPUs (Intel Xeon).", "rev-vdW-DF2 single point on a slab in our DFT code, with a search for lower electronic states, 3 runs (84 to 87 atoms): 63 to 277 s each on 16 vCPUs (AMD EPYC, Intel Xeon).", "r²SCAN+rVV10 single point on a slab in our DFT code, with a search for lower electronic states, 2 runs (84 to 87 atoms): 99 to 172 s each on 16 vCPUs (AMD EPYC, Intel Xeon).", "optB88-vdW single point on a slab in our DFT code, with a search for lower electronic states, 2 runs (84 to 87 atoms): 37 to 56 s each on 16 vCPUs (AMD EPYC).", "RPBE single point on a slab in our DFT code, with a search for lower electronic states, 2 runs (84 to 87 atoms): 31 to 63 s each on 16 vCPUs (AMD EPYC, Intel Xeon).", "searches for saddles and their ends with a learned potential, and not DFT (87 atoms): 11 s on one shared H100.", "rev-vdW-DF2 force constants of an adsorbate by finite differences in our DFT code (87 atoms): 339 s on 16 vCPUs (Intel Xeon)."]}